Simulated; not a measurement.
{"formula": "Y2CrS4", "space_group": "Pca2_1", "property": "surface energy and band edges", "of": {"face": "(0 1 0)", "termination": "S (out of YCrS3), with YCrS2 (out of YCrS3) at 1.72 Å and Y at 1.90 Å beneath it as cut"}, "method": {"name": "r²SCAN on a slab, with HSE06 for the band edges that are marked so", "program": "dft", "known_error": "Magnets with a gap are untested, and on ten faces of other crystals ionisation energies were on average 0.8 eV too low in r²SCAN and 0.4 eV off in HSE06, and up to 1.7 and 1.1 too low."}, "notes": ["The slab was started in the crystal's magnetic order, and no other was tried at the face.", "The moments are sizes, for each element's outermost atoms, however deep those lie. Each is within a sphere whose radius is about 0.4 of its atom's shortest bond, so a change in that bond at the face changes the value by that alone.", "The cut isn't flat, but goes round some atoms.", "The slab's atoms weren't shaken in DFT, so any distortion that orders the orbitals at the face may have been missed. In our tests with a U on six faces whose ions have a choice of orbitals, shaking lowered two surface energies, by 12 and 23%.", "The slab is bare and stoichiometric. A learned potential (PET-OMat) chose its cut and starting positions, from which r²SCAN relaxed it, with its middle held. A reconstruction may have been missed.", "The remaining notes are on the crystal's structure and ground state.", "r²SCAN can choose the wrong magnetic order, or give one to a crystal that really has none.", "r²SCAN puts the magnetic metals Cr, Fe and Co too low in energy beside many of their compounds, so this crystal's energy above the hull may be too high."], "caution": "Some of these results are doubtful; see the notes after them.", "values": {"surface_energy_J_per_m2": 0.72, "ionisation_energy_eV": 4.81, "electron_affinity_eV": 4.44, "ionisation_energy_hse06_eV": 5.64, "electron_affinity_hse06_eV": 4.32, "gap_at_face_eV": 0.37, "tensile_surface_stress_averaged_over_directions_N_per_m": 0.0, "outer_atoms_move_out_from_slab_middle_A": {"S": -0.54}, "moment_within_spheres_of_topmost_atoms_μB": {"Cr": 3.32}, "their_moment_within_spheres_in_the_crystal_μB": {"Cr": 3.4}}, "structure": {"cell": {"a": 12.625, "b": 7.542, "c": 12.552}, "sites": [["Y", "4a", 0.1083, 0.112, 0], ["Y", "4a", 0.1277, 0.6136, 0.3606], ["Y", "4a", 0.1359, 0.3628, 0.6917], ["Y", "4a", 0.135, 0.863, 0.6953], ["Cr", "4a", 0.1113, 0.6124, 0.9922], ["Cr", "4a", 0.127, 0.1148, 0.3643], ["S", "4a", 0.0083, 0.1145, 0.8078], ["S", "4a", 0.0265, 0.6129, 0.5548], ["S", "4a", 0.0288, 0.6155, 0.8173], ["S", "4a", 0.0524, 0.1149, 0.5466], ["S", "4a", 0.2086, 0.1115, 0.189], ["S", "4a", 0.2108, 0.6137, 0.1623], ["S", "4a", 0.2251, 0.8505, 0.9157], ["S", "4a", 0.2408, 0.3476, 0.9084]], "relaxed_in": "r²SCAN", "starting_structure": "a calculated one from the Materials Project", "slab": {"atoms": 168, "thickness_A": 22.6, "surface_cell": {"a": 12.55, "b": 12.63, "gamma": 90.0}}}, "ground_state": {"method": "r²SCAN", "program": "dft", "energy_above_hull_meV_per_atom": 28, "magnetic_order": "antiferromagnetic"}, "notes_on_the_results": {"notes": ["Relaxing forms new Cr–S bonds of 2.43 Å in place of severed ones.", "It moves S atoms by up to 1.7 Å, so the values are of a face that has rearranged, and may no longer end as it was cut.", "The cut breaks 10.1 Y–S (2.68 to 2.85 Å) and 7.6 Cr–S (2.47 to 2.81 Å) bonds per nm², besides 2.5 Cr–S (2.99 Å) contacts, for the two new faces together.", "The remaining notes are on the crystal's structure and ground state.", "Without a U, the gap in r²SCAN of a compound with moments on an open d shell can be several times too narrow."]}, "run_times": {"this_property": ["The learned potential PET-OMat, first guess at the structure, which DFT may not use (56 atoms): 10 s on 4 vCPUs (AMD EPYC).", "The learned potential PET-OMat, screening and relaxations of candidate slabs, 7 runs: from 9 s (at most 96 atoms) to 11 min (at most 200 atoms, 11 faces) on 16 vCPUs (AMD EPYC), summing to 20 min.", "r²SCAN relaxation in a fixed cell, 5 runs (spin-polarised, cell with vacuum): from 1.9 min (56 atoms, 6 k-points, 7 steps) to 7.0 min (168 atoms, 4 k-points, 6 steps) on 16 vCPUs (AMD EPYC), summing to 23 min.", "r²SCAN relaxation in a fixed cell, 2 runs (15 k-points, spin-polarised, cell with vacuum): 6.8 min (112 atoms, 5 steps) and 22 min (168 atoms, 8 steps) on 32 vCPUs (AMD EPYC).", "r²SCAN single point, 16 runs (spin-polarised): from 51 s (56 atoms, 6 k-points, cell with vacuum) to 9.5 min (168 atoms, 8 k-points, cell with vacuum) on 16 vCPUs (AMD EPYC), summing to 68 min.", "r²SCAN single point, 5 runs (spin-polarised, cell with vacuum): from 9.0 min (112 atoms, 40 k-points) to 29 min (168 atoms, 32 k-points) on 32 vCPUs, summing to 79 min.", "r²SCAN single point with band energies, 4 runs (spin-polarised): from 43 s (56 atoms, 12 k-points, bands at 1 k-point) to 18 min (168 atoms, 9 k-points, bands at 12 k-points, cell with vacuum) on 16 vCPUs (AMD EPYC), summing to 26 min.", "HSE06 single point with band energies (56 atoms, 4 k-points, bands at 1 k-point, spin-polarised): 93 s on 32 vCPUs (AMD EPYC).", "HSE06 single point, 2 runs (112 atoms, spin-polarised, cell with vacuum): 18 min (4 k-points) and 32 min (6 k-points) on 32 vCPUs (Intel Xeon).", "HSE06 single point (56 atoms, 6 k-points, spin-polarised, cell with vacuum): 8.9 min on 16 vCPUs (AMD EPYC).", "Together these used 124 vCPU-hours.", "These runs were for 5 cuts of its faces together."]}}